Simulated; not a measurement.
{"formula": "Na2Pb3HfS6", "space_group": "C2/m", "property": "refractive index and optical absorption", "method": {"name": "r²SCAN by independent particles, moved to HSE06's gap, without excitons, local fields, phonons or spin–orbit coupling", "program": "dft", "known_error": "In our tests on 54 crystals with direct gaps over 1.2 eV, it missed the refractive index measured below the gap by 3% on average, while Abbe numbers were about a quarter too high, and absorption near the edge was often only half the measured."}, "notes": ["If p, d or f levels of Pb form a band edge, spin–orbit coupling mixes them, which can brighten a weak or forbidden transition, though not one that parity forbids, and can shrink the spread between polarisations.", "The onsets share the error of HSE06's gap. In our tests on 56 compounds of Tl, Pb or Bi, HSE06 without spin–orbit coupling missed the measured gap by 0.5 eV on average, and was usually too wide.", "Coordinates of k are in the reciprocal axes of the conventional cell.", "The remaining notes are on the crystal's structure and ground state.", "Without spin–orbit coupling, the gap in r²SCAN of a compound of Pb, Bi or Po can be far wider than the real one, as it is in PbTe and Bi₂Te₃.", "With spin–orbit coupling a gap in r²SCAN is usually too narrow, so it needn't be nearer the real one than the gap without."], "caution": "Some of these results are doubtful; see the notes after them.", "structure": {"cell": {"a": 7.09, "b": 12.23, "c": 6.997, "beta": 108.92}, "sites": [["Na", "4g", 0, 0.1683, 0], ["Pb", "2c", 0, 0, 0.5], ["Pb", "4h", 0, 0.3348, 0.5], ["Hf", "2b", 0, 0.5, 0], ["S", "4i", 0.2789, 0, 0.2377], ["S", "8j", 0.2239, 0.3518, 0.2185]], "relaxed_in": "r²SCAN", "starting_structure": "a calculated one from the Alexandria database"}, "values": {"refractive_index_at_long_wavelengths": 2.79, "electronic_permittivity": 7.8, "refractive_index_at_589_nm": 3.1, "refractive_index_at_589_nm_by_polarisation": {"along b": 2.98, "at 5° from a": 3.03, "nearly perpendicular to the ab plane": 3.3}, "birefringence_at_long_wavelengths": 0.205, "birefringence_at_589_nm": 0.319, "abbe_number": null, "onset_of_direct_absorption_at_1_per_μm_eV": 2.66, "onset_above_band_gap_eV": 0.51, "onset_of_direct_absorption_at_10_per_μm_eV": 3.07, "direct_absorption_at_589_nm_per_μm": 0, "efficiency_of_an_ideal_solar_cell_0.5_μm_thick_by_direct_absorption_percent": 9.9}, "ground_state": {"method": "r²SCAN", "program": "dft", "energy_above_hull_meV_per_atom": 34, "magnetic_order": "none"}, "notes_on_the_results": {"notes": ["Every transition is moved up by 0.31 eV, which makes the least direct gap 2.15 eV, as in HSE06. That is also its band gap.", "The transition across r²SCAN's least direct gap, at the zone-boundary point k = (0, 0, 0.5), is weak: its Kane energy 2|p|²/m is 0.40 eV, as a mean over polarisations. The first transition at that point whose mean Kane energy is 1 eV or more lies 0.96 eV higher.", "Direct absorption that is under 1 per μm, but can still matter in a thick piece, begins at the least direct gap of 2.15 eV.", "Some polarisation reaches 1 per μm at 2.50 eV, and at 2.74 eV all of them do, a spread of 0.24 eV. The first polarisation lies at 34° from a and the last along b, 90° apart.", "Up to 9 eV, the mean ε₂, smoothed by 0.1 eV, has peaks of 13 at 3.9 eV and 14 at 5.0 eV.", "The mean index rises by 0.3279 from 656 to 486 nm, for an Abbe number of 6.4, which doesn't count, since the crystal absorbs at or near those wavelengths.", "Sunlight (AM1.5G) offers 11.6 mA/cm² above the band gap of 2.15 eV, of which a film 500 nm thick on a mirror, with no reflection at its front, absorbs 5.9. With only the radiative loss of a perfect absorber with that gap, a film's efficiency would be 9.9%.", "Spin–orbit coupling, which is left out, narrows the least direct gap by 0.32 eV, and may move the onsets by as much. The absorption at 589 nm could then be much stronger. A solar cell's efficiency could be far from this one."]}, "run_times": {"this_property": ["HSE06 single point with band energies (12 atoms, 36 k-points, bands at 5 k-points): 28 s on 16 vCPUs (Intel Xeon).", "r²SCAN single point with independent-particle optics (12 atoms, 4×4×4 k-mesh, 120 bands, k·p interpolation between the k-points): 81 s on 4 vCPUs (Intel Xeon).", "r²SCAN single point with independent-particle optics (12 atoms, 4×4×4 k-mesh, 1 k-point for the optics, 26 empty bands): 16 s on 4 vCPUs (Intel Xeon).", "Together these used 14 vCPU-minutes."]}}